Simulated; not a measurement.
{"formula": "Cu3Ga2(SeO3)6", "space_group": "P2_1/c", "property": "altermagnetism and spin splitting", "method": {"name": "r²SCAN+U (U = 3 eV on Cu)", "program": "dft", "known_error": "Its classing of a given order agreed with a second analysis for all 137 antiferromagnets in our tests, and r²SCAN overstated the largest splitting by 40% in the one metal that we set against photoemission (Yang et al., arXiv:2405.12575)."}, "notes": ["These values belong to the calculated collinear order, which may well not be the real one, and another order would have others.", "In the calculated order, spins are parallel out to 3.21 Å, and opposed in all of the Cu1–Cu2 pairs at 3.62 Å and in none of the Cu2–Cu2 pairs at 4.22 Å. An element's sites are numbered as they come in the structure. The real crystal's pattern can be another.", "The remaining notes are on the crystal's structure and ground state.", "In our tests on ten oxides and oxychlorides of divalent Cu, the gap in r²SCAN with a U missed measured ones by 0.4 eV on average, and was from 1.0 too narrow to 0.4 too wide.", "r²SCAN+U can choose the wrong magnetic order, or give one to a crystal that really has none."], "caution": "Some of these results are doubtful; see the notes after them.", "structure": {"cell": {"a": 12.291, "b": 8.199, "c": 7.608, "beta": 95.92}, "sites": [["Cu", "2a", 0, 0, 0], ["Cu", "4e", 0.1207, 0.1212, 0.3711], ["Ga", "4e", 0.3259, 0.5064, 0.1345], ["Se", "4e", 0.1065, 0.6871, 0.1862], ["Se", "4e", 0.286, 0.0972, 0.0513], ["Se", "4e", 0.456, 0.6979, 0.862], ["O", "4e", -0.0001, 0.7338, 0.5411], ["O", "4e", 0.0176, 0.5345, 0.2425], ["O", "4e", 0.1772, 0.0332, 0.1519], ["O", "4e", 0.1774, 0.5934, 0.0353], ["O", "4e", 0.2467, 0.0179, 0.8487], ["O", "4e", 0.2505, 0.1983, 0.5125], ["O", "4e", 0.3672, 0.7329, 0.1915], ["O", "4e", 0.3868, 0.5262, 0.9117], ["O", "4e", 0.4469, 0.1103, 0.7561]], "relaxed_in": "r²SCAN+U (U = 3 eV on Cu)", "starting_structure": "a measured one from the Crystallography Open Database"}, "values": {"is_altermagnet": true, "largest_spin_moment_within_a_sphere_μB": 0.72, "wave_type": "d", "mean_splitting_in_the_top_1_eV_of_filled_states_eV": 0.013, "mean_splitting_in_the_bottom_1_eV_of_empty_states_eV": 0.003, "largest_splitting_in_those_filled_states_eV": 0.078, "is_clearly_below_other_sorts_of_order": false, "best_other_order_less_best_altermagnet_meV_per_magnetic_atom": 0.0}, "ground_state": {"method": "r²SCAN+U", "program": "dft", "energy_above_hull_meV_per_atom": 0, "magnetic_order": "antiferromagnetic"}, "notes_on_the_results": {"notes": ["It is an altermagnet, of d-wave type. No translation or inversion takes one spin's atoms to the other's, but a twofold screw rotation does. So the two spins' bands are split, with a sign that changes across two surfaces through Γ. Of the orders that were searched, the best that isn't an altermagnet lies within 0.5 meV per Cu of it, which is too close to rank. That compares the best order of each sort on the structure and k-points of the search's rougher runs, and so leaves out what each gains by relaxing. The two oppose about the same shares of the near pairs of spins, so a list of orders by those shares may show them as one. An order that alternates from cell to cell is no altermagnet. For each of the 7 distinct ways to double the cell, the one that is most like this order was also run, with no atom moved from this order's own relaxed structure. The lowest of those, which alternates across the (100) planes, lies within 0.5 meV per Cu of it, which is too close to rank. The energy that is given for the best other order counts the lowest of the doubled cells too.", "The splittings leave out spin–orbit coupling, and are between each band and the same band of the other spin at its k-point. A mean splitting is over a mesh of 251 k-points that is skewed to keep off the planes where symmetry allows no splitting. The largest splitting found in the top 1 eV of the filled states is 0.078 eV, between −0.37 and −0.30 eV from the valence top, at a point near k = (0.23, 0.25, −0.43). Bands are paired in order of energy, which understates a splitting where they cross. Here k is in the reciprocal axes of the conventional cell."]}, "run_times": {"this_property": ["r²SCAN+U single point with band energies (58 atoms, 60 k-points, bands at 125 k-points, spin-polarised): 3.6 min on 16 vCPUs (AMD EPYC).", "r²SCAN+U single point, 8 runs (spin-polarised): from 62 s (58 atoms, 32 k-points) to 4.2 min (116 atoms, 16 k-points) on 16 vCPUs (AMD EPYC), summing to 24 min.", "Together these used 7.4 vCPU-hours."]}}